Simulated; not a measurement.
{"formula": "CuBS2", "space_group": "P2_1", "property": "Pockels effect", "method": {"name": "r²SCAN perturbation theory for χ⁽²⁾, the Raman tensors, the Born charges and the vibrations at Γ, in a clamped cell at 0 K and at low optical frequency", "program": "The DFT code, with our own scripts for combining those by Veithen, Gonze and Ghosez's formula", "known_error": "In our tests on three crystals whose gaps in r²SCAN are under 1.5 eV, CdSe's r was 0.9 times the measured one, GaAs's 1.4 times, and CuCl's had the wrong sign."}, "notes": ["r is in Voigt's notation, with x along a, y along b and z normal to both. Symmetry gives the entries that aren't listed, and all change sign in the inverted crystal.", "Each largest value is over all polarisations of the light and directions of the field. The field's sense, which isn't given, is the one that makes r positive, and its parts' signs follow that.", "A field E changes the refractive index n by −n³rE/2.", "Copper's filled 3d levels lie too high in r²SCAN, which often makes the gap far too narrow, so the electrons' response may be several times too large.", "The electrons' and the ions' parts are given for the six largest entries only.", "The remaining notes are on the crystal's structure and ground state.", "r²SCAN puts Cu's and Ag's filled d levels too high, so such a compound's gap is typically 0.6 to 1.1 eV too narrow, and can close."], "caution": "The crystal's structure or ground state is in some doubt; see the notes after the results.", "values": {"largest_r_pm_per_V": 5.35, "largest_n3r_pm_per_V": 121, "largest_n3r_over_the_permittivity_along_the_field_pm_per_V": 13.2, "of_the_largest_r": {"light_polarised": "at θ = 67° from z and φ = 141° from x", "field": "at θ = 57° from z and φ = 153° from x", "electrons_part_pm_per_V": 5.05, "ions_part_pm_per_V": 0.3, "clamped_permittivity_along_the_field": 9.29, "vibrations_that_give_most": [{"frequency_cm-1": 100, "part_pm_per_V": 0.4, "kinetic_energy": "52% on Cu and 40% on S"}, {"frequency_cm-1": 84, "part_pm_per_V": 0.3, "kinetic_energy": "76% on Cu and 19% on S"}, {"frequency_cm-1": 894, "part_pm_per_V": -0.15, "kinetic_energy": "84% on B and 16% on S"}]}, "of_the_largest_n3r_over_the_permittivity": {"light_polarised": "at θ = 64° from z and φ = 137° from x", "field": "at θ = 65° from z and φ = 161° from x", "refractive_index": 2.829, "r_pm_per_V": 5.23, "electrons_part_pm_per_V": 5.02, "ions_part_pm_per_V": 0.21, "clamped_permittivity_along_the_field": 8.94, "vibrations_that_give_most": [{"frequency_cm-1": 100, "part_pm_per_V": 0.34, "kinetic_energy": "52% on Cu and 40% on S"}, {"frequency_cm-1": 84, "part_pm_per_V": 0.21, "kinetic_energy": "76% on Cu and 19% on S"}]}, "r_pm_per_V": {"r61": -4.18, "r12": -4.01, "r22": 3.46, "r43": -2.78, "r63": 1.99, "r32": -1.85, "r52": 1.67, "r41": 1.11}, "electrons_parts_pm_per_V": {"r61": -4.46, "r12": -4.53, "r22": 3.05, "r43": -2.52, "r63": 1.16, "r32": -2.16}, "ions_parts_pm_per_V": {"r61": 0.28, "r12": 0.52, "r22": 0.41, "r43": -0.26, "r63": 0.83, "r32": 0.31}, "refractive_indices_for_light_polarised": {"at θ = 87° from z and φ = 0° from x": 2.771, "along b": 2.797, "along c": 3.014}}, "structure": {"cell": {"a": 3.927, "b": 4.74, "c": 6.786, "beta": 91.99}, "sites": [["Cu", "2a", 0.2232, 0, 0.1465], ["B", "2a", 0.0788, 0.1446, 0.63], ["S", "2a", 0.1968, 0.3287, 0.3977], ["S", "2a", 0.2686, 0.2554, 0.8613]], "relaxed_in": "r²SCAN", "starting_structure": "a calculated one from the Alexandria database"}, "ground_state": {"method": "r²SCAN", "program": "dft", "energy_above_hull_meV_per_atom": 68, "magnetic_order": "none"}, "notes_on_the_results": {"notes": ["The electrons' response keeps r²SCAN's own gap, which is about 1.3 eV on its k-mesh, though a mesh can miss the band edges. The cell is clamped, as above its acoustic resonances, so the part that a piezoelectric strain adds is left out.", "The product n³r is largest for about the same light and field as r.", "The remaining notes are on the crystal's structure and ground state.", "The crystal lies 68 meV per atom above another structure of this formula, one from the Materials Project in space group I-42d."]}, "run_times": {"this_property": ["r²SCAN DFPT Raman tensors and χ⁽²⁾ with their ground state (8 atoms, 120 k-points, 315-point k-mesh for the density and further k-points of its own for the field's response): 1.7 min on 16 vCPUs (AMD EPYC).", "r²SCAN DFPT Γ-point phonons, permittivity and Born charges with their ground state (8 atoms, 180 k-points, further k-points of its own for the field's response): 38 s on 16 vCPUs (AMD EPYC).", "Together these used 38 vCPU-minutes."]}}